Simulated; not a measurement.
{"reaction": "SnMe2F2 → SnMeF2 + Me", "what": "Loss of Me from difluorodimethyltin as a radical, in the gas", "ligands": {"Me": "methyl"}, "about": "Each species is calculated as one uncharged molecule in vacuum, in its lowest form found, whatever its form in a real solid, liquid or vapour. Molecules are chosen to fill series, and some have never been made.", "series": ["Loss of Me from MMe2F2 as a radical, in the gas", "Loss of X from SnF2X2 as a radical, in the gas", "Loss of Me from SnMe2Z2 as a radical, in the gas", "Loss of Me from SnMeₙF₄₋ₙ as a radical, in the gas"], "method": {"program": "The DFT code, in Gaussian basis sets, with all electrons and scalar relativity (X2C).", "structures": "Shapes, conformers and spins were searched with the learned potential OrbMol-v2. The lowest few of each spin were then relaxed in PBE0-D3(BJ), which also gave the harmonic vibrations. That used x2c-TZVPPall on C and H, and the energies' basis on other atoms.", "energies": "Single points on those structures, each with a search for lower electronic states, in x2c-TZVPPall (quadruple zeta from K on) with added diffuse functions, and with no counterpoise correction. Open shells are unrestricted, and so is a singlet where that lowers it. Each species has the spin that is lowest in ωB97M-V, which is the main method. ωB97M(2) is a double hybrid.", "CCSD(T)": "On restricted Hartree–Fock orbitals, in x2c-TZVPPall, plus MP2's change on going to x2c-QZVPPall with added diffuse functions. Hf to Hg instead have cc-pwCVTZ-PP and cc-pwCVQZ-PP, with core potentials. The valence is correlated, with any shells just under it, and the rest is frozen. It isn't extrapolated to a complete basis.", "thermal_terms": "An ideal gas at 1 bar, of rigid rotors with PBE0-D3(BJ)'s unscaled harmonic vibrations. The entropy of modes under about 100 cm⁻¹ is damped by Grimme's formula. Only one conformer counts, so entropies and free energies of floppy molecules are rough. All the methods share these terms, and the spin–orbit shift.", "charges_and_bond_orders": "Intrinsic charges and spin populations come from the DFT code's own form of intrinsic atomic orbitals, and bond orders are Wiberg–Mayer indices in similar orbitals.", "spin_orbit_coupling": "Its shift is that of self-consistent two-component PBE0, in a triple-zeta basis with spin–orbit core potentials on heavy atoms. A light degenerate radical has its first-order lowering instead, and a free F, Cl or Br atom has its hydride's shift plus that lowering (an atom's from the DFT code's built-in PBE atom)."}, "check_against_measurements": "On 36 measured main-group bond enthalpies (nearly all to H, halogens or alkyls, and none of them to Ga or In), ωB97M-V is off by a mean of 10 kJ/mol (3.1%), and passes the marks that were set beforehand. Its changes between like molecules are 18% off, and 40 of the 40 clear ones have the right sign. The other methods' mean errors are PBE0-D3(BJ) 4.7% on 39, r²SCAN-D4 5.4% on 39, ωB97M(2) 3.3%, CCSD(T) 3.3% on 38. Cases that the two ωB97M functionals were probably fitted to don't count for those.", "check_of_the_search": "Of 139 random reactions that were searched again, with 2.5 times the effort and other random starts, 0 of 263 species and 2 of 32 saddles came out over 4 kJ/mol lower. The largest fall in a barrier was 41 kJ/mol (13%). The reaction enthalpies moved by a mean of 0.1 kJ/mol (0.04%). That leaves out 1 whose repeat hadn't ended.", "products_less_reactants": {"enthalpy_at_298_K_kJ_per_mol": {"ωB97M-V": 290.3, "PBE0-D3(BJ)": 280.5, "r²SCAN-D4": 260.0, "ωB97M(2)": 295.0, "CCSD(T)": 293.3}, "agreement": "The 5 values agree on its sign. They span 35 kJ/mol, or 12% of ωB97M-V's.", "its_parts_kJ_per_mol": {"ωB97M-V electronic energy": 305.4, "spin–orbit shift": 0.0, "PBE0-D3(BJ) zero-point energy": -19.3, "heating to 298 K": 4.2}, "PBE0-D3(BJ)_entropy_at_298_K_J_per_mol_K": 161, "ωB97M-V_Gibbs_energy_at_1_bar_kJ_per_mol": {"298 K": 242, "500 K": 208, "700 K": 174}, "D3(BJ)_dispersion's_part_of_PBE0's_value_kJ_per_mol": 5.5}, "the_broken_bond_in_PBE0-D3(BJ)": {"ligand": "Me", "distances_Å": {"Sn–C": 2.116}, "bond_order": 0.87, "relaxed_force_constant_N_per_m": 228, "ligand's_intrinsic_charge_e": -0.24, "ligand's_Bader_charge_e": -0.29, "electronic_energy_to_part_the_unrelaxed_fragments_kJ_per_mol": 326, "their_relaxation_afterwards_kJ_per_mol": {"the rest": -3, "the ligand": -28}}, "ceilings_on_the_rate": {"method": "A rough ceiling, as no path was searched: the equilibrium constant, times the rate at which the two products would rejoin if every collision of hard spheres 5 Å across did so, and at most kT/h. A barrier to rejoining, a change of spin or the need to line up makes the real rate lower, perhaps by powers of ten. It's the forward rate alone, in the high-pressure limit, so a small molecule at a reactor's pressure can be far slower, and a surface far faster. The rates aren't checked against measurements, and an error of 10 kJ/mol changes one 8-fold at 300 °C. The methods share their entropies, whose error can be tenfold too, and isn't in the spread.", "200 °C": {"log10_of_the_rate_per_s": {"ωB97M-V": -13.5, "PBE0-D3(BJ)": -12.4, "r²SCAN-D4": -10.1, "ωB97M(2)": -14.0, "CCSD(T)": -13.8}, "spread_across_methods_in_powers_of_ten": 3.9, "in_ωB97M-V": {"set_by": "the products' parting", "ΔH_kJ_per_mol": 290, "log10_of_the_prefactor_of_exp(−ΔH/RT)_per_s": 18.6}}, "300 °C": {"log10_of_the_rate_per_s": {"ωB97M-V": -7.9, "PBE0-D3(BJ)": -7.0, "r²SCAN-D4": -5.1, "ωB97M(2)": -8.3, "CCSD(T)": -8.2}, "spread_across_methods_in_powers_of_ten": 3.2, "in_ωB97M-V": {"set_by": "the products' parting", "ΔH_kJ_per_mol": 290, "log10_of_the_prefactor_of_exp(−ΔH/RT)_per_s": 18.5}}, "400 °C": {"log10_of_the_rate_per_s": {"ωB97M-V": -3.9, "PBE0-D3(BJ)": -3.2, "r²SCAN-D4": -1.6, "ωB97M(2)": -4.3, "CCSD(T)": -4.2}, "spread_across_methods_in_powers_of_ten": 2.7, "in_ωB97M-V": {"set_by": "the products' parting", "ΔH_kJ_per_mol": 289, "log10_of_the_prefactor_of_exp(−ΔH/RT)_per_s": 18.5}}}, "species": [{"species": "SnMe2F2", "name": "difluorodimethyltin", "formula": "C2H6F2Sn", "spin": "singlet", "starts_relaxed": {"by the learned potential": 16, "by DFT, until clearly higher": 1}, "in_PBE0-D3(BJ)": {"bonds_to_the_centre": [{"ligand": "Me", "count": 2, "distances_Å": {"Sn–C": 2.115}, "bond_order": 0.87, "relaxed_force_constant_N_per_m": 229, "ligand's_intrinsic_charge_e": -0.24}, {"ligand": "F", "count": 2, "distances_Å": {"Sn–F": 1.925}, "bond_order": 0.59, "relaxed_force_constant_N_per_m": 357, "ligand's_intrinsic_charge_e": -0.61}], "angles_degrees": {"C–Sn–C": [127], "C–Sn–F": [106], "F–Sn–F": [103]}, "centre's_charge_e": {"intrinsic": 1.72, "Bader": 2.08}, "dipole_moment_D": 4.33, "highest_filled_level_eV": -8.74, "orbital_gap_eV": 7.82, "zero_point_energy_kJ_per_mol": 199.6, "entropy_at_298_K_J_per_mol_K": 381, "strongest_harmonic_infrared_bands_[cm⁻¹,km/mol]": [[177, 53], [570, 27], [611, 178], [742, 31], [795, 89]], "atoms_Å": "Sn 0.000 0.000 0.000; C -1.572 -0.417 -1.353; H -2.524 -0.104 -0.928; H -1.585 -1.492 -1.528; H -1.399 0.104 -2.293; C 0.603 1.893 0.729; H 0.908 2.533 -0.098; H 1.446 1.737 1.400; H -0.217 2.358 1.273; F -0.336 -1.087 1.552; F 1.578 -0.807 -0.750"}}, {"species": "SnMeF2", "name": "difluoro(methyl)tin", "formula": "CH3F2Sn", "spin": "doublet", "⟨S²⟩_in_ωB97M-V": 0.756, "starts_relaxed": {"by the learned potential": 24, "by DFT, until clearly higher": 3}, "in_PBE0-D3(BJ)": {"bonds_to_the_centre": [{"ligand": "Me", "count": 1, "distances_Å": {"Sn–C": 2.177}, "bond_order": 0.88, "relaxed_force_constant_N_per_m": 149, "ligand's_intrinsic_charge_e": -0.17}, {"ligand": "F", "count": 2, "distances_Å": {"Sn–F": 1.93}, "bond_order": 0.63, "relaxed_force_constant_N_per_m": 343, "ligand's_intrinsic_charge_e": -0.6}], "angles_degrees": {"C–Sn–F": [104, 105], "F–Sn–F": [101]}, "centre's_charge_e": {"intrinsic": 1.38, "Bader": 1.68}, "centre's_intrinsic_spin_population": 0.63, "dipole_moment_D": 4.12, "highest_filled_level_eV": -7.18, "orbital_gap_eV": 3.04, "zero_point_energy_kJ_per_mol": 102.1, "entropy_at_298_K_J_per_mol_K": 348, "strongest_harmonic_infrared_bands_[cm⁻¹,km/mol]": [[149, 12], [171, 13], [598, 192], [722, 20], [737, 14]], "atoms_Å": "Sn 0.000 0.000 0.000; C 1.486 1.438 -0.683; H 1.315 2.385 -0.178; H 2.476 1.042 -0.475; H 1.297 1.511 -1.753; F -1.677 0.678 -0.673; F 0.256 -1.535 -1.141"}}, {"species": "Me", "name": "methyl radical", "formula": "CH3", "smiles": "[CH3]", "spin": "doublet", "⟨S²⟩_in_ωB97M-V": 0.753}], "run_times": ["search over shapes, conformers and spins, with the learned potential OrbMol-v2, 3 runs (4 to 11 atoms): 14 to 37 s each on 4 vCPUs (AMD EPYC).", "PBE0-D3(BJ) relaxations and vibrations, in the DFT code, 3 runs (4 to 11 atoms): 14 to 303 s each on 4 vCPUs (AMD EPYC, Intel Xeon).", "single points in four functionals, with PBE0's charges and bond orders, in the DFT code, 3 runs (4 to 11 atoms): 15 to 94 s each on 4 vCPUs (AMD EPYC).", "PBE0 single points without and with spin–orbit coupling, in the DFT code, 3 runs (4 to 11 atoms): 3 to 31 s each on 4 vCPUs (AMD EPYC).", "CCSD(T) in a triple-zeta basis, and MP2 in a quadruple-zeta one, in the DFT code (11 atoms): 42 s on 16 vCPUs (AMD EPYC).", "CCSD(T) in a triple-zeta basis, and MP2 in a quadruple-zeta one, in the DFT code (7 atoms): 82 s on 8 vCPUs (AMD EPYC).", "CCSD(T) in a triple-zeta basis, and MP2 in a quadruple-zeta one, in the DFT code (4 atoms): 4 s on 4 vCPUs (AMD EPYC).", "PBE0-D3(BJ) single points of the two unrelaxed fragments, in the DFT code (7 atoms): 9 s on 4 vCPUs (AMD EPYC)."]}